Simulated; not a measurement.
{"formula": "Y6Pt2Te3S", "space_group": "C2/m", "property": "optical response and colour of a metal", "method": {"name": "r²SCAN+rVV10", "program": "dft", "known_error": "In our tests on 21 metals, its reflectance near 633 nm missed the measured one by 4 percentage points in the median, but by 19 to 28 in copper, TiN and AuAl₂, and in an earlier test by 38 in VN."}, "notes": ["The spectrum is that of independent particles, without local fields or spin–orbit coupling. The free electrons' damping isn't calculated, but taken as 0.1 eV. The transitions between bands are smeared by 0.1 eV, and their lifetimes, which would smooth peaks and dips, are left out.", "A reflectance is a flat surface's at normal incidence, and the colour is that of its mirror reflection in daylight. They and ε are means over polarisations. The film is free-standing and has that mean ε, and the sunlight is AM1.5G. The sphere is far smaller than the wavelength, and a value for a range is a mean over photon energy. The dip is the lowest clear local minimum from 390 to 750 nm, and its place is only rough.", "The lowest plasmon is taken as the first energy at which ε₁ rises through zero with an ε₂ under 2, or under 5 if that zero is sharp. The strongest peak of energy loss can lie far higher. Over 8 eV ε₁ often grazes zero, so the plasmon can be many eV wide, and another zero could have counted. Its energy hasn't been tested against measurement."], "values": {"unscreened_plasma_energy_of_free_electrons_eV": 1.93, "least_unscreened_plasma_energy_over_polarisations_eV": 1.69, "polarisation_of_plasmon_and_onset": "in the direction in which the crystal conducts best", "lowest_plasmon_eV": 15.11, "interband_onset_eV": null, "reflectance_percent": {"450 nm": 34, "550 nm": 29, "633 nm": 24, "650 nm": 22}, "permittivity_at_633_nm": {"ε1": 6.4, "ε2": 4.2}, "dip_in_reflectance": {"wavelength_nm": 720, "reflectance_percent": 18}, "interband_ε2": {"0.5 eV": 49, "0.75 eV": 29, "1 eV": 19, "1.25 eV": 9.7, "1.5 eV": 4.5, "2 eV": 4.5, "3 eV": 8.5, "5 eV": 8.6}, "colour_CIELAB": {"L*": 60, "a*": -2, "b*": -8, "C*": 8}, "sunlight_absorbed_by_an_opaque_piece_percent": 61, "daylight_through_a_10_nm_film_percent": 54, "width_of_hyperbolic_range_eV": 0.0, "absorption_of_a_small_sphere_in_water_um2_per_um3": {"400 to 700 nm": 11, "700 to 1350 nm": 14}, "mean_interband_ε2_from_800_to_2500_nm": 20}, "structure": {"cell": {"a": 7.138, "b": 12.385, "c": 7.559, "beta": 108.23}, "sites": [["Y", "4i", 0.2304, 0, 0.2137], ["Y", "8j", 0.242, 0.3297, 0.2136], ["Pt", "4g", 0, 0.1673, 0], ["Te", "2c", 0, 0, 0.5], ["Te", "4h", 0, 0.3368, 0.5], ["S", "2b", 0, 0.5, 0]], "relaxed_in": "r²SCAN+rVV10", "starting_structure": "a calculated one from the Alexandria database"}, "ground_state": {"method": "r²SCAN+rVV10", "program": "dft", "energy_above_hull_meV_per_atom": 40, "magnetic_order": "none"}, "notes_on_the_results": {"notes": ["The free electrons' plasma energy is 1.93 eV (2.3 at 38° from c, 1.8 at 19° from a and 1.7 along b). The plasmon is given for light polarised in the direction in which the crystal conducts best. That polarisation's ε₁ first rises through zero at 1.36 eV, but with an ε₂ of 6.6 that is too damped to count as a plasmon. The lowest zero that is sharp, or has little loss, is the plasmon at 15.11 eV.", "Up to 8 eV, the mean ε₂ of the transitions between bands has a local peak of 10 at 4.6 eV. For light polarised in the direction in which the crystal conducts best, the ε₂ of the transitions between bands is already over 1 at 0.3 eV, the lowest energy that is looked at, so no onset is given. A clear window, in which it stays under 1 just above the plasmon, is looked for only where the plasmon lies under 5 eV.", "At 633 nm, depending on the polarisation, the reflectance runs from 21 to 29%, a contrast of 8 points.", "Between 0.5 and 5 eV, a small sphere of it in water absorbs with its most prominent peak at 1.48 eV, where its cross-section for each volume is 29 μm² per μm³ and ε is −3.1 + 4.0i for the polarisation that absorbs most. By 5 eV that cross-section has risen further, to 43. The sphere's plasmon needs ε₁ near −3.5 and a small ε₂.", "From 1.25 eV to 1.64 eV, ε₁ is negative for one polarisation and positive for another, and that is the widest of several such stretches. But to count as hyperbolic it has to be larger in size than ε₂ in both, and no such range is 0.05 eV wide. Within that stretch it comes nearest at 1.53 eV, where ε is −2.2 + 3.8i along a and 3.3 + 5.6i perpendicular to the ab plane."]}, "run_times": {"this_property": ["r²SCAN+rVV10 single point with independent-particle optics (12 atoms, 192 k-points, 207 bands, k·p interpolation between the k-points): 74 s on 16 vCPUs (AMD EPYC)."]}}